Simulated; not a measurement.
{"formula": "Cs2SbF5", "space_group": "Cmcm", "property": "refractive index and optical absorption", "method": {"name": "r²SCAN by independent particles, moved to HSE06's gap, without excitons, local fields, phonons or spin–orbit coupling", "program": "dft", "known_error": "In our tests on 54 crystals with direct gaps over 1.2 eV, it missed the refractive index measured below the gap by 3% on average, while Abbe numbers were about a quarter too high, and absorption near the edge was often only half the measured."}, "notes": ["If p, d or f levels of Sb form a band edge, spin–orbit coupling mixes them, which can brighten a weak or forbidden transition, though not one that parity forbids, and can shrink the spread between polarisations.", "The onsets rest on HSE06's gap, which is too narrow in such halides, and leave out excitons, which lower a real edge and so take back part of that error. In our tests on five, that gap lay from 1.5 eV under the measured edge of absorption to 0.3 above it.", "Coordinates of k are in the reciprocal axes of the conventional cell.", "The remaining notes are on the crystal's structure and ground state.", "The gap of a halide in r²SCAN is typically 25 to 35% too narrow, by our tests."], "values": {"refractive_index_at_long_wavelengths": 1.59, "electronic_permittivity": 2.52, "refractive_index_at_589_nm": 1.61, "refractive_index_at_589_nm_by_polarisation": {"along a": 1.63, "along b": 1.57, "along c": 1.62}, "birefringence_at_long_wavelengths": 0.05, "birefringence_at_589_nm": 0.054, "abbe_number": 46, "onset_of_direct_absorption_at_1_per_μm_eV": 6.23, "onset_above_band_gap_eV": 0.07, "onset_of_direct_absorption_at_10_per_μm_eV": 6.35, "direct_absorption_at_589_nm_per_μm": 0, "efficiency_of_an_ideal_solar_cell_0.5_μm_thick_by_direct_absorption_percent": 0.0}, "structure": {"cell": {"a": 6.643, "b": 14.334, "c": 7.165}, "sites": [["Cs", "4c", 0, 0.0587, 0.25], ["Cs", "4c", 0, 0.7402, 0.25], ["Sb", "4c", 0, 0.411, 0.25], ["F", "4c", 0, 0.2737, 0.25], ["F", "16h", 0.223, 0.3847, 0.0509]], "relaxed_in": "r²SCAN", "starting_structure": "a calculated one from the Materials Project"}, "ground_state": {"method": "r²SCAN", "program": "dft", "energy_above_hull_meV_per_atom": 0, "magnetic_order": "none"}, "notes_on_the_results": {"notes": ["Every transition is moved up by 0.78 eV, which makes the least direct gap 6.23 eV, as in HSE06. The band gap in HSE06 is 6.17 eV, and without phonons nothing is absorbed between the two.", "The transition across r²SCAN's least direct gap, at a point near k = (0, 1, 0.21), is weak: its Kane energy 2|p|²/m is 0.81 eV, as a mean over polarisations (0.00 along a, 0.00 along b and 2.4 along c). The first transition at that point whose mean Kane energy is 1 eV or more lies 0.60 eV higher.", "Some polarisation reaches 1 per μm at 6.23 eV, and at 6.42 eV all of them do, a spread of 0.18 eV. By axis, it is first reached at 6.42 eV along a, 6.27 eV along b and 6.23 eV along c.", "Up to 13 eV, the mean ε₂, smoothed by 0.1 eV, has peaks of 2.7 at 6.7 eV, 2.6 at 7.2 eV, 2.1 at 9.5 eV and 1.9 at 11.2 eV."]}, "run_times": {"this_property": ["HSE06 single point with band energies (16 atoms, 3×3×3 k-mesh, bands at 6 k-points): 15 s on 16 vCPUs (AMD EPYC).", "r²SCAN single point with independent-particle optics (16 atoms, 48 k-points, 133 bands, k·p interpolation between the k-points): 54 s on 4 vCPUs (AMD EPYC).", "r²SCAN single point with independent-particle optics (16 atoms, 48 k-points, 1 k-point for the optics, 38 empty bands): 28 s on 4 vCPUs (Intel Xeon).", "Together these used 9.5 vCPU-minutes."]}}